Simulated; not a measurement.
{"formula": "Ba2AuGa4Al3", "space_group": "P-4m2", "property": "electric field gradients and quadrupole couplings", "method": {"name": "r²SCAN", "program": "dft", "known_error": "These runs use's own PAW data, which differ from the ground state's."}, "notes": ["The gradients are for atoms at rest. Vzz is the tensor's principal value of largest size. A coupling is the size of eQVzz/h, for the isotope's tabulated quadrupole moment Q (Stone, IAEA, INDC(NDS)-0833, 2021). A site's number counts its element's sites in the structure's order.", "Spin–orbit coupling is left out, which can move the gradients at and beside Au. In our tests it moved some heavy elements' by next to nothing, and Bi's in Bi₂Se₃ by over half."], "caution": "Some of these results are doubtful; see the notes after them.", "structure": {"cell": {"a": 4.533, "c": 11.038}, "sites": [["Ba", "2g", 0, 0.5, 0.2515], ["Au", "1a", 0, 0, 0], ["Ga", "1c", 0.5, 0.5, 0.5], ["Ga", "1d", 0, 0, 0.5], ["Ga", "2g", 0, 0.5, 0.8714], ["Al", "1b", 0.5, 0.5, 0], ["Al", "2g", 0, 0.5, 0.6279]], "relaxed_in": "r²SCAN", "starting_structure": "a calculated one from the Alexandria database"}, "values": {"sites": {"Ba": {"Vzz_1e21_V_per_m2": -2.35, "asymmetry": 0.49, "isotope": "137Ba", "quadrupole_coupling_size_MHz": 13.4, "highest_NQR_line_MHz": 6.97}, "Au": {"Vzz_1e21_V_per_m2": -5.52, "asymmetry": 0.0, "Vzz_axis": "along c", "isotope": "197Au", "quadrupole_coupling_size_MHz": 73.0, "highest_NQR_line_MHz": 36.5}, "Ga1": {"Vzz_1e21_V_per_m2": -7.63, "asymmetry": 0.0, "isotope": "69Ga", "quadrupole_coupling_size_MHz": 31.5, "highest_NQR_line_MHz": 15.8}, "Ga2": {"Vzz_1e21_V_per_m2": -7.0, "asymmetry": 0.0, "isotope": "69Ga", "quadrupole_coupling_size_MHz": 29.0, "highest_NQR_line_MHz": 14.5}, "Ga3": {"Vzz_1e21_V_per_m2": 1.6, "asymmetry": 0.79, "isotope": "69Ga", "quadrupole_coupling_size_MHz": 6.62, "highest_NQR_line_MHz": 3.64}, "Al1": {"Vzz_1e21_V_per_m2": -2.0, "asymmetry": 0.0, "isotope": "27Al", "quadrupole_coupling_size_MHz": 7.1, "highest_NQR_line_MHz": 2.13}, "Al2": {"Vzz_1e21_V_per_m2": -0.19, "asymmetry": 0.41, "isotope": "27Al", "quadrupole_coupling_size_MHz": 0.685, "highest_NQR_line_MHz": 0.199}}}, "ground_state": {"method": "r²SCAN", "program": "dft", "energy_above_hull_meV_per_atom": 62, "magnetic_order": "none"}, "notes_on_the_results": {"notes": ["At Au, a coarser mesh of k-points changes the gradient by 10%.", "By Löwdin's projections in the DFT code, Au's d orbitals hold 9.59 electrons, and dxy + dx²−y² − (dxz + dyz)/2 − dz² is +0.01, with z along the axis of Vzz. These counts move charge from anions to cations, so they compare only between sites with like neighbours, and to about 0.03 electron. A positive imbalance makes Vzz more positive, but uneven p orbitals, which aren't counted, often outweigh it.", "The gradient at Au is less sure than the known error says. Those of linear gold(I) were 11 to 38% too small, and those of square-planar gold(III) up to 1.9 mm/s off, most of all where the measured one is near zero.", "At Ba, Ga1, Ga2, Ga3, Al1 and Al2, a coarser mesh of k-points may change the gradient by up to a quarter, or by 0.04 × 10²¹ V/m² where it is small."]}, "run_times": {"this_property": ["r²SCAN single point with electric field gradients (10 atoms, 1,690 k-points): 97 s on 4 vCPUs (Intel Xeon).", "r²SCAN single point with electric field gradients on a coarser k-mesh as a check (10 atoms, 784 k-points): 34 s on 4 vCPUs (Intel Xeon).", "r²SCAN single point (10 atoms, 384 k-points): 27 s on 4 vCPUs (AMD EPYC).", "Together these used 11 vCPU-minutes."]}}